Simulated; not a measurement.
{"formula": "MgPtCuAl", "space_group": "F-43m", "property": "Bader charges", "method": {"name": "r²SCAN, with Bader's analysis of the density", "program": "our DFT code", "known_error": "In our tests on over 100 crystals, our DFT code's and VASP's mean charges of an element differed by 0.01 e in the median, and by about 0.3 e at most, in perchlorates, where our DFT code's match a calculation with all the electrons."}, "notes": ["A Bader charge is not an oxidation state: in a salt it's usually smaller, and in an alloy it also counts how the atoms share the space.", "Our own script averages the atoms' charges, and gives any maximum of the density on a bond between two like atoms of a non-metal or metalloid to those atoms.", "Electrons between the atoms, as in an electride, count as an atom's unless the density has a maximum there.", "The values leave out spin–orbit coupling."], "structure": {"cell": {"a": 6.124}, "sites": [["Mg", "4a", 0, 0, 0], ["Pt", "4c", 0.25, 0.25, 0.25], ["Cu", "4d", 0.75, 0.75, 0.75], ["Al", "4b", 0.5, 0.5, 0.5]], "relaxed_in": "r²SCAN", "starting_structure": "a calculated one from the Open Quantum Materials Database"}, "values": {"mean_charges_e": {"Mg": 1.62, "Pt": -2.76, "Cu": -0.59, "Al": 1.73}, "mean_basin_volumes_Å3": {"Mg": 5.0, "Pt": 29.1, "Cu": 16.0, "Al": 7.3}}, "ground_state": {"method": "r²SCAN", "program": "our DFT code", "energy_above_hull_meV_per_atom": 44, "magnetic_order": "none"}, "run_times": {"this_property": ["Our DFT code, r²SCAN single point with Bader charges (4 atoms, 15×15×15 k-mesh): 13 s on 4 vCPUs (AMD EPYC)."]}}